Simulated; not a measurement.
{"formula": "Y2Ag2Al3", "space_group": "C2/m", "property": "Bader charges", "method": {"name": "r²SCAN, with Bader's analysis of the density", "program": "our DFT code", "known_error": "In our tests on over 100 crystals, our DFT code's and VASP's mean charges of an element differed by 0.01 e in the median, and by about 0.3 e at most, in perchlorates, where our DFT code's match a calculation with all the electrons."}, "notes": ["Sites are numbered by element in the order of the structure's list, and are given only where an element's atoms differ by 0.05 e or more.", "A Bader charge is not an oxidation state: in a salt it's usually smaller, and in an alloy it also counts how the atoms share the space.", "Our own script averages the atoms' charges, and gives any maximum of the density on a bond between two like atoms of a non-metal or metalloid to those atoms.", "Electrons between the atoms, as in an electride, count as an atom's unless the density has a maximum there."], "structure": {"cell": {"a": 10.618, "b": 4.394, "c": 6.797, "beta": 115.23}, "sites": [["Y", "4i", 0.3507, 0, 0.2233], ["Ag", "4i", 0.3554, 0, 0.7593], ["Al", "2a", 0, 0, 0], ["Al", "4i", 0.1006, 0, 0.4311]], "relaxed_in": "r²SCAN", "starting_structure": "a calculated one from the Alexandria database"}, "values": {"mean_charges_e": {"Y": 1.59, "Ag": -1.76, "Al": 0.12}, "charges_of_unlike_sites_e": {"Al1": -0.04, "Al2": 0.19}, "mean_basin_volumes_Å3": {"Y": 16.9, "Ag": 27.8, "Al": 18.0}}, "ground_state": {"method": "r²SCAN", "program": "our DFT code", "energy_above_hull_meV_per_atom": 52, "magnetic_order": "none"}, "run_times": {"this_property": ["Our DFT code, r²SCAN single point with Bader charges (7 atoms, 672 k-points): 10 s on 16 vCPUs (AMD EPYC)."]}}